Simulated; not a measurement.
{"material": "amorphous Ga₁₅Sb₁₀Te₇₅", "family": "chalcogenide glasses", "design": {"Ge": 0, "As": 0, "Sb": 10, "Si": 0, "Ga": 15, "chalcogens": {"Te": 100}}, "nominal_atomic_percent": {"Ga": 15, "Sb": 10, "Te": 75.0}, "method": "One small cell of this glass, which a learned potential quenched from the melt. r²SCAN-D3 in the DFT code relaxed the atoms without spin, in a cell whose volume the potential had set, and HSE06 was run on the result. A gap lies between a cell's highest filled and lowest empty levels at Γ. The gap without tail states leaves about four orbitals per hundred atoms out of each band. The formation energy is from the elements' crystals, with no correction. The quench is many orders of magnitude faster than any real melt's, and the glass has no hydrogen or pores, so a deposited film may be denser or lighter. This composition may crystallise or unmix when it is really melted. In tests r²SCAN-D3 lowered the potential's resting cells by 20 to 75 meV/atom, so the potential's structures are approximate. No glass with Sb and without Ge was compared with measurements. In such selenides this potential has given Sb four Se at 2.72 Å, where measured Ge–Ga–Sb–Se glasses have three at 2.58 Å, so this network may be its artefact.", "check_against_measurements": "None of these values has been checked against measurements.", "atoms_in_the_cell": {"Ga": 12, "Sb": 8, "Te": 60}, "shows_crystalline_order": false, "formation_energy_ev_per_atom": -0.093, "r2scan_gap_ev": 0.718, "r2scan_gap_without_tail_states_ev": 1.06, "hse06_gap_ev": 1.059, "hse06_gap_without_tail_states_ev": 1.424, "relaxation": {"converged": true, "steps": 24, "energy_change_ev": -3.204, "largest_force_left_ev_per_angstrom": 0.045}, "structure_from_the_learned_potential": {"cubic_cell_side_angstrom": 14.059, "positions_angstrom": {"Ga": [[3.513, 11.177, 13.783], [10.133, 12.086, 5.408], [9.614, 8.037, 12.55], [1.865, 1.81, 6.115], [7.298, 9.576, 5.339], [1.374, 0.496, 13.252], [1.826, 3.062, 1.195], [8.689, 4.063, 6.137], [6.265, 8.221, 0.229], [2.512, 7.716, 12.934], [10.674, 3.526, 3.287], [4.691, 10.744, 7.811]], "Sb": [[1.682, 11.705, 10.618], [2.484, 5.025, 9.647], [12.305, 11.503, 13.127], [13.223, 3.095, 11.72], [9.144, 11.166, 1.323], [3.675, 7.981, 2.842], [3.334, 13.995, 2.395], [7.534, 2.404, 9.407]], "Te": [[9.712, 2.0, 7.406], [11.787, 5.355, 0.182], [9.026, 6.144, 9.416], [9.746, 11.649, 7.972], [13.51, 6.79, 7.606], [0.184, 3.377, 4.893], [2.409, 5.658, 4.038], [5.238, 8.176, 8.027], [8.086, 3.509, 3.679], [3.621, 9.704, 11.574], [9.014, 5.562, 13.523], [1.964, 3.041, 12.564], [2.48, 9.82, 4.717], [9.672, 3.806, 10.858], [11.13, 7.773, 10.457], [9.993, 11.596, 11.448], [11.938, 1.843, 4.942], [5.326, 10.388, 1.472], [9.586, 9.963, 3.961], [11.08, 9.112, 0.444], [4.401, 6.318, 0.086], [5.091, 5.69, 10.873], [1.132, 11.263, 0.892], [9.715, 0.297, 11.436], [2.299, 7.183, 7.814], [13.661, 3.451, 8.886], [6.213, 7.344, 4.324], [11.485, 6.002, 3.72], [7.566, 1.341, 0.853], [6.955, 13.42, 2.744], [0.593, 0.729, 1.719], [0.986, 8.502, 0.942], [12.756, 12.554, 5.619], [4.329, 0.1, 9.514], [6.021, 12.01, 9.72], [10.364, 6.12, 6.222], [6.755, 4.76, 7.843], [11.152, 13.081, 1.374], [0.814, 6.402, 11.466], [3.961, 3.322, 6.674], [8.036, 9.111, 7.854], [13.963, 8.94, 4.209], [13.346, 0.159, 11.713], [0.902, 1.039, 8.487], [5.492, 1.059, 7.137], [0.672, 5.322, 1.852], [4.105, 2.612, 2.352], [12.225, 13.215, 8.263], [7.21, 13.869, 12.652], [7.288, 9.067, 12.06], [2.462, 13.57, 5.075], [5.677, 3.147, 11.697], [13.613, 9.925, 10.937], [2.081, 11.131, 7.911], [11.52, 2.695, 0.928], [8.925, 0.208, 4.6], [3.867, 13.693, 13.113], [5.61, 11.526, 5.468], [7.939, 7.095, 1.954], [12.88, 9.362, 6.73]]}}, "structure_relaxed_by_dft": {"cubic_cell_side_angstrom": 14.059, "positions_angstrom": {"Ga": [[3.477, 11.004, 13.874], [9.819, 11.935, 5.373], [9.806, 7.947, 12.729], [1.604, 1.888, 5.994], [7.244, 9.428, 5.328], [1.656, 0.481, 13.072], [2.101, 3.112, 1.039], [8.853, 4.01, 6.229], [6.233, 8.082, 0.294], [2.246, 7.561, 12.92], [10.38, 3.487, 3.144], [4.509, 10.703, 7.798]], "Sb": [[1.83, 11.597, 10.687], [2.487, 4.698, 9.151], [12.709, 11.55, 13.153], [13.699, 3.725, 11.792], [9.364, 11.243, 0.851], [3.595, 7.894, 3.097], [3.594, 0.201, 2.535], [7.178, 2.406, 9.144]], "Te": [[10.278, 2.14, 7.416], [12.293, 5.097, 0.36], [9.175, 6.453, 9.383], [9.784, 11.754, 8.007], [12.731, 6.435, 7.08], [13.84, 3.391, 4.888], [2.056, 5.998, 5.081], [5.131, 8.127, 7.908], [7.915, 3.486, 3.877], [3.65, 9.481, 11.709], [9.407, 5.329, 13.287], [2.417, 2.955, 12.403], [2.664, 10.048, 4.667], [10.219, 4.231, 10.845], [11.002, 8.229, 10.445], [10.054, 11.765, 11.838], [11.611, 1.726, 4.964], [5.144, 10.06, 1.599], [9.357, 9.907, 3.86], [11.297, 9.111, 0.557], [4.424, 6.122, 13.601], [5.185, 5.969, 10.9], [1.139, 11.216, 1.017], [10.108, 0.479, 11.748], [1.923, 7.043, 7.675], [13.862, 3.435, 8.81], [6.195, 7.138, 4.513], [11.255, 5.94, 3.334], [7.445, 1.537, 0.987], [6.993, 13.454, 2.699], [0.879, 0.74, 1.535], [1.069, 8.323, 1.126], [12.511, 12.438, 4.982], [4.253, 14.009, 9.963], [6.091, 11.994, 9.447], [10.148, 6.343, 5.871], [6.882, 4.79, 7.781], [11.334, 13.06, 1.705], [0.579, 6.413, 11.176], [3.62, 3.605, 6.453], [7.784, 9.178, 7.922], [13.338, 9.699, 4.595], [13.679, 13.951, 11.588], [1.014, 1.0, 8.403], [5.082, 1.244, 7.496], [0.841, 5.244, 1.696], [4.132, 2.955, 2.618], [12.458, 12.625, 7.814], [7.421, 0.428, 12.517], [7.497, 9.064, 12.363], [2.633, 13.75, 5.112], [6.108, 3.322, 11.582], [13.729, 9.874, 11.04], [1.923, 11.06, 7.951], [11.492, 2.429, 1.027], [8.473, 0.062, 4.954], [4.063, 13.458, 13.103], [5.276, 11.218, 5.232], [7.628, 6.877, 2.1], [12.582, 9.126, 7.257]]}}, "run_times": ["a learned potential's quench at 0.5 K/ps in LAMMPS, 4 melts to a run, 4 runs (400 atoms): 6,048 to 6,123 s each on 4 vCPUs (AMD EPYC).", "a learned potential's quench of 6 small cells in LAMMPS (80 atoms): 188 s on 4 vCPUs (AMD EPYC).", "r²SCAN-D3 relaxation, 6 runs (80 atoms): 252 to 566 s each on 16 vCPUs (AMD EPYC, Intel Xeon).", "r²SCAN-D3 single point, 6 runs (80 atoms): 11 to 28 s each on 16 vCPUs (AMD EPYC, Intel Xeon).", "HSE06 single point, 6 runs (80 atoms): 36 to 145 s each on 16 vCPUs (AMD EPYC, Intel Xeon)."]}